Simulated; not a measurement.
{"formula": "CdInAsS", "space_group": "R3m", "property": "band gap", "method": {"name": "HSE06, without phonons or spin–orbit coupling, but for the values that name the coupling", "program": "dft"}, "notes": ["The change that spin–orbit coupling makes to the gap is from HSE06 made self-consistent with it.", "In our tests on 16 gaps under 4 eV, HSE06 with the coupling was 0.2 eV narrower than measured on average, and it can be 1 eV narrower in an ionic crystal."], "values": {"band_gap_eV": 0.92, "gap_type": "direct", "valence_top_at": "Γ", "conduction_bottom_at": "Γ", "least_direct_gap_eV": 0.92, "band_gap_with_spin_orbit_eV": 0.79, "least_direct_gap_with_spin_orbit_eV": 0.79}, "structure": {"cell": {"a": 4.231, "c": 20.632}, "sites": [["Cd", "3a", 0, 0, 0], ["In", "3a", 0, 0, 0.4982], ["As", "3a", 0, 0, 0.8734], ["S", "3a", 0, 0, 0.3755]], "relaxed_in": "r²SCAN+rVV10", "starting_structure": "a calculated one, made by putting other elements into a structure from the Materials Project or the Crystallography Open Database and relaxing it with the learned potential PET-OMat"}, "ground_state": {"method": "r²SCAN+rVV10", "program": "dft", "energy_above_hull_meV_per_atom": 20, "band_gap_eV": 0.54, "magnetic_order": "none"}, "notes_on_the_results": {"on_the_method": {"known_error": "In our tests on 27 semiconductors to which it gave under 1 eV, HSE06 missed the measured gap by 0.2 eV on average."}}, "run_times": {"this_property": ["HSE06 single point with band energies (4 atoms, 196 k-points, bands at 1 k-point): 29 s on 16 vCPUs (AMD EPYC).", "r²SCAN+SOC single point with band energies (4 atoms, 108 k-points, with a search for the band edges): 14 s on 16 vCPUs (AMD EPYC).", "HSE06+SOC single point (4 atoms, 196 k-points): 96 s on 16 vCPUs (AMD EPYC).", "r²SCAN single point, 2 runs (4 atoms): 2 s (108 k-points) and 4 s (392 k-points) on 4 vCPUs (AMD EPYC).", "r²SCAN single point with band energies, 4 runs (4 atoms, 242 k-points): from 4 s (bands at 19 k-points) to 9 s (bands at 150 k-points) on 4 vCPUs (AMD EPYC), summing to 21 s.", "Together these used 39 vCPU-minutes."]}}